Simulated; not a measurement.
{"formula": "NiSb", "space_group": "P6_3/mmc", "property": "optical response and colour of a metal", "method": {"name": "r²SCAN", "program": "dft", "known_error": "In our tests on 21 metals, its reflectance near 633 nm missed the measured one by 4 percentage points in the median, but by 19 to 28 in copper, TiN and AuAl₂, and in an earlier test by 38 in VN."}, "notes": ["The spectrum is that of independent particles, without local fields or spin–orbit coupling. The free electrons' damping isn't calculated, but taken as 0.1 eV. The transitions between bands are smeared by 0.1 eV, and their lifetimes, which would smooth peaks and dips, are left out.", "A reflectance is a flat surface's at normal incidence, and the colour is that of its mirror reflection in daylight. They and ε are means over polarisations. The film is free-standing and has that mean ε, and the sunlight is AM1.5G. The sphere is far smaller than the wavelength, and a value for a range is a mean over photon energy. The dip is the lowest clear local minimum from 390 to 750 nm, and its place is only rough.", "The lowest plasmon is taken as the first energy at which ε₁ rises through zero with an ε₂ under 2, or under 5 if that zero is sharp. The strongest peak of energy loss can lie far higher. Over 8 eV ε₁ often grazes zero, so the plasmon can be many eV wide, and another zero could have counted. Its energy hasn't been tested against measurement."], "structure": {"cell": {"a": 3.931, "c": 5.12}, "sites": [["Ni", "2a", 0, 0, 0], ["Sb", "2c", "1/3", "2/3", 0.25]], "relaxed_in": "r²SCAN", "starting_structure": "a measured one from the Crystallography Open Database"}, "values": {"unscreened_plasma_energy_of_free_electrons_eV": 6.43, "least_unscreened_plasma_energy_over_polarisations_eV": 6.14, "polarisation_of_plasmon_and_onset": "none, as they are those of the mean ε", "lowest_plasmon_eV": 17.32, "interband_onset_eV": null, "reflectance_percent": {"450 nm": 34, "550 nm": 56, "633 nm": 59, "650 nm": 60}, "permittivity_at_633_nm": {"ε1": -6.2, "ε2": 15}, "dip_in_reflectance": {"wavelength_nm": 450, "reflectance_percent": 34}, "interband_ε2": {"0.5 eV": 50, "0.75 eV": 30, "1 eV": 26, "1.25 eV": 25, "1.5 eV": 22, "2 eV": 15, "3 eV": 13, "5 eV": 7.9}, "plasmonic_quality_−ε1/ε2_at_633_nm": 0.41, "colour_CIELAB": {"L*": 79, "a*": -1, "b*": 20, "C*": 20}, "sunlight_absorbed_by_an_opaque_piece_percent": 37, "daylight_through_a_10_nm_film_percent": 33, "width_of_hyperbolic_range_eV": 0.0, "absorption_of_a_small_sphere_in_water_um2_per_um3": {"400 to 700 nm": 18, "700 to 1350 nm": 5.0}, "mean_interband_ε2_from_800_to_2500_nm": 28}, "ground_state": {"method": "r²SCAN", "program": "dft", "energy_above_hull_meV_per_atom": 0, "magnetic_order": "none"}, "notes_on_the_results": {"notes": ["The free electrons' plasma energy is 6.43 eV (6.6 across c and 6.1 along c). The mean ε₁ first rises through zero at 2.59 eV, but with an ε₂ of 8.5 that is too damped to count as a plasmon. The lowest zero that is sharp, or has little loss, is the plasmon at 17.32 eV.", "Up to 8 eV, the mean ε₂ of the transitions between bands has a local peak of 18 at 3.6 eV. It is already over 1 at 0.3 eV, the lowest energy that is looked at, so no onset is given. A clear window, in which it stays under 1 just above the plasmon, is looked for only where the plasmon lies under 5 eV.", "At 633 nm, depending on the polarisation, it reflects 60% across c and 56% along c, a contrast of 4 points.", "Between 0.5 and 5 eV, a small sphere of it in water absorbs with its most prominent peak at 2.48 eV, where its cross-section for each volume is 28 μm² per μm³ and ε is 0.01 + 6.4i for the polarisation that absorbs most. By 5 eV that cross-section has risen further, to 69. The sphere's plasmon needs ε₁ near −3.5 and a small ε₂.", "From 3.35 eV to 3.90 eV, ε₁ is negative for one polarisation and positive for another, and that is the widest of several such stretches. But to count as hyperbolic it has to be larger in size than ε₂ in both, and no such range is 0.05 eV wide. Within that stretch it comes nearest at 3.76 eV, where ε is −3.0 + 17i across c and 3.4 + 18i along c."]}, "run_times": {"this_property": ["r²SCAN single point with independent-particle optics (4 atoms, 1,089 k-points, 31 empty bands): 7.0 min on 4 vCPUs (Intel Xeon)."]}}